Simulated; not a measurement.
{"material": "amorphous SiO₂/largely crystalline HfO₂ with an oxide layer of 50% Sc and 50% Te", "family": "dipole layers between amorphous silica and largely crystalline hafnia", "design": {"dopant": "Sc", "codopant": "Te", "share": 50}, "added_cations_1e14_per_cm2": {"Sc": 3.63, "Te": 3.63}, "method": "Learned potentials made this structure. NEP89 quenched the two films, and PET-MAD relaxed them, and then, with every mass set to 25 u, melted the middle of the stack at 5000 K, held it at 3200 K for 4.5 ps, cooled it to 1400 K in 9 ps and then to 100 K, and relaxed it. r²SCAN at 500 eV (PAW, Γ point, dipole correction) then relaxed it for up to 12 steps, towards 0.12 eV/Å. Atoms tagged 0 stayed where the potentials put them, and those tagged 2 moved as one body. The undoped stacks' and crystalline oxides' values were calculated beforehand in the DFT code, with the same PAW files. A threshold shift is the vacuum step of a blank, which is the same stack with a layer of HfO₂, less this stack's.", "check_against_measurements": "This method missed its check: for six elements, differences between mean shifts were 0.32 V off, where 0.25 was allowed and predicting no change gives 0.44. That supports a large change's direction, and not its size. The other quantities are unchecked. Measured with Sc alone, in other stacks: −0.05 V for a whole film of its oxide, with fixed charge taken out (Adachi et al., ECS Transactions 11(4), 157, 2007). No measured shift was compared for Te.", "limits": "There is no silicon channel, gate metal or fixed charge, and the layer was put at the interface by hand. The potentials have no explicit long-range electrostatics. PET-MAD's energies favour large dipoles more than r²SCAN's do, so it probably exaggerates differences between layers. The slab's free faces can set its gap. The melt's height is fixed by an assumed volume for each oxide, which the added thickness mostly repeats.", "note": "This is one small glass. Its step scatters from glass to glass by 0.6 to 1.2 V, depending on the layer, so only the mean of many is a prediction. A state's shares are as the DFT code divides it among the atoms, and another division would give other shares.", "zero_of_the_shifts": "The blank only adds HfO₂ to HfO₂, which should shift nothing, yet its vacuum step lies 0.26 ± 0.05 V from that of the stack with no layer, for an unknown cause. So the zero of these shifts is unsure by about that much, and those from the blank were mostly more negative than the measured ones.", "threshold_shift_of_all_cells_V": {"mean": -0.511, "standard_error": 0.065, "cells": 126, "mean_from_the_stack_with_no_layer": -0.248}, "r2SCAN": {"vacuum_step_hafnia_less_silica_eV": -0.37, "slab_gap_eV": 3.558, "highest_filled_state_shares": {"O": 0.76, "Si": 0.01, "Hf": 0.02, "Te": 0.21, "Sc": 0.01}, "lowest_empty_state_shares": {"O": 0.46, "Si": 0.03, "Hf": 0.01, "Te": 0.45, "Sc": 0.04}, "threshold_shift_V": -0.732, "largest_force_left_eV_per_angstrom": 0.117, "dopants": {"Sc": {"effective_coordination_number": 4.72, "oxygen_bond_angstrom": 2.047, "share_of_its_oxygens_on_Si": 0.41, "share_of_its_oxygens_on_Hf": 0.59}, "Te": {"effective_coordination_number": 3.63, "oxygen_bond_angstrom": 1.965, "share_of_its_oxygens_on_Si": 0.38, "share_of_its_oxygens_on_Hf": 0.46}}, "Si_O_Si_bridges": 41, "oxygens_on_one_Si": 15, "O_O_bonds": 0}, "structure_from_the_learned_potentials": {"cell_angstrom": [10.5, 10.5, 29.0], "elements": "O Si O Si O O Si Si O Si O Si O O O O Si O O O O Si Si O O O Si O O O O O Si O O O O Si O O O O Si O O Si Si Si O O O Si O O Si O O O O O O Si Si O O O O O Si Si Si Si O O O O O Hf O Hf O Hf O O O O Hf O O O Hf O O O Hf Hf O O O O O Hf O O O Hf O O O O O Hf Hf Hf Hf Hf Hf O O Hf O O O O Hf Hf O Hf O O Hf O Hf O O O O Hf Hf Hf O O O O O O O O O Te O Sc O O O O O Te O Te Te O Sc O Sc Sc", "tags": "1100011110000011101010000110011010101000100101000000110010011111111111001212111211112212122112111112212212221221121221222122121222221111221212111111111111111111111111", "positions_angstrom": [[5.59, 5.676, 17.999], [6.536, 2.326, 10.977], [5.775, 4.204, 5.37], [0.482, 7.724, 6.013], [7.397, 4.171, 7.38], [3.244, 4.054, 9.862], [5.254, 10.495, 10.05], [1.494, 0.417, 11.851], [5.529, 3.505, 11.464], [7.151, 4.893, 5.933], [1.87, 5.605, 8.249], [2.647, 4.184, 8.259], [4.549, 8.046, 6.271], [10.038, 4.964, 7.245], [6.82, 2.573, 9.424], [7.613, 5.263, 9.959], [6.435, 6.339, 9.594], [0.224, 9.252, 5.469], [7.35, 7.739, 9.677], [6.677, 8.81, 7.384], [5.587, 1.018, 11.259], [1.114, 0.074, 5.922], [10.056, 5.0, 5.614], [2.691, 8.866, 8.174], [0.391, 0.531, 7.29], [9.8, 5.552, 15.095], [3.407, 4.634, 14.028], [0.072, 7.45, 7.589], [1.223, 1.496, 5.14], [10.161, 6.011, 9.742], [1.28, 9.748, 12.91], [8.544, 4.627, 5.109], [3.077, 9.804, 9.447], [0.797, 4.043, 5.133], [0.53, 0.874, 15.52], [3.434, 2.932, 5.424], [6.748, 10.236, 9.513], [5.918, 7.465, 6.902], [4.088, 4.281, 7.524], [10.306, 6.548, 5.131], [7.009, 9.198, 13.618], [8.363, 1.619, 7.475], [0.286, 5.98, 8.269], [9.708, 3.647, 10.584], [2.669, 10.062, 5.975], [9.929, 1.075, 16.667], [9.507, 0.617, 8.097], [7.537, 9.067, 8.73], [5.611, 6.534, 8.194], [2.092, 7.518, 5.961], [8.942, 9.605, 8.202], [4.738, 3.371, 6.327], [8.009, 2.041, 11.628], [9.667, 1.19, 9.595], [7.131, 2.637, 7.864], [1.788, 3.089, 7.387], [9.057, 5.725, 12.156], [5.706, 2.26, 7.098], [6.842, 6.506, 5.965], [4.438, 5.442, 15.007], [4.095, 0.551, 9.006], [9.52, 2.077, 10.932], [4.345, 4.57, 11.002], [5.19, 5.919, 10.578], [3.566, 4.852, 12.415], [4.312, 9.188, 10.428], [0.236, 5.663, 18.15], [1.818, 10.302, 10.34], [5.519, 3.961, 18.322], [9.105, 5.162, 10.653], [1.808, 2.898, 5.749], [3.081, 8.616, 6.609], [5.528, 0.16, 20.258], [1.94, 8.993, 23.887], [0.128, 8.228, 17.919], [5.44, 8.991, 23.883], [5.307, 5.394, 20.318], [10.423, 7.023, 19.74], [5.848, 7.809, 19.826], [3.691, 2.594, 23.449], [0.573, 3.153, 18.234], [7.334, 2.02, 19.982], [9.359, 7.881, 13.616], [2.55, 8.906, 16.446], [3.693, 4.063, 22.058], [7.192, 4.062, 22.067], [0.435, 1.666, 19.744], [1.949, 6.55, 23.831], [1.766, 7.919, 19.898], [0.19, 4.066, 22.07], [7.19, 2.589, 23.454], [8.493, 7.866, 19.564], [5.428, 2.75, 19.679], [8.94, 6.549, 23.838], [3.882, 6.92, 19.662], [9.66, 6.924, 16.649], [3.474, 0.584, 17.975], [3.438, 3.027, 14.383], [2.089, 5.445, 20.257], [1.944, 3.742, 23.879], [7.194, 1.337, 21.868], [3.806, 1.576, 19.692], [3.699, 6.591, 21.873], [0.183, 1.34, 21.872], [2.16, 2.7, 20.024], [5.443, 5.18, 22.355], [0.188, 9.312, 22.073], [7.193, 6.59, 21.876], [7.222, 3.979, 18.996], [3.689, 9.311, 22.066], [8.938, 3.741, 23.887], [1.847, 9.344, 18.496], [2.093, 4.396, 18.628], [3.692, 7.842, 23.46], [4.467, 9.74, 16.853], [0.19, 7.845, 23.467], [8.94, 5.182, 22.363], [1.887, 0.137, 20.139], [5.442, 1.298, 23.819], [7.191, 7.842, 23.463], [3.689, 1.336, 21.867], [8.64, 0.13, 20.269], [7.193, 9.309, 22.069], [5.442, 6.547, 23.833], [9.256, 4.118, 18.362], [0.189, 2.594, 23.457], [7.155, 0.964, 18.362], [5.441, 10.425, 22.35], [0.192, 6.592, 21.881], [8.938, 8.993, 23.891], [1.939, 10.429, 22.356], [5.438, 3.739, 23.88], [7.107, 6.198, 19.565], [0.225, 1.466, 11.837], [8.644, 0.175, 16.162], [9.068, 5.411, 20.198], [1.939, 1.302, 23.824], [8.939, 10.429, 22.357], [7.051, 9.46, 19.407], [1.944, 5.182, 22.357], [3.854, 3.604, 18.221], [8.937, 1.298, 23.83], [9.218, 2.747, 19.924], [8.306, 5.81, 17.658], [0.87, 7.601, 15.173], [3.791, 8.637, 18.574], [3.324, 0.145, 14.843], [6.682, 6.402, 13.784], [9.075, 2.515, 16.875], [7.65, 7.664, 12.741], [4.985, 7.743, 15.819], [2.948, 6.836, 15.986], [6.332, 9.208, 17.541], [2.93, 6.154, 17.809], [2.829, 1.311, 12.294], [0.184, 0.516, 18.052], [2.077, 5.367, 14.607], [6.224, 6.223, 15.76], [5.787, 0.446, 15.696], [0.22, 6.403, 13.69], [4.143, 1.373, 13.705], [6.001, 3.312, 16.884], [7.234, 9.453, 15.61], [7.893, 7.608, 15.962], [1.404, 9.766, 14.876], [7.083, 1.762, 16.604]]}, "structure_after_r2SCAN": {"cell_angstrom": [10.5, 10.5, 29.0], "elements": "O Si O Si O O Si Si O Si O Si O O O O Si O O O O Si Si O O O Si O O O O O Si O O O O Si O O O O Si O O Si Si Si O O O Si O O Si O O O O O O Si Si O O O O O Si Si Si Si O O O O O Hf O Hf O Hf O O O O Hf O O O Hf O O O Hf Hf O O O O O Hf O O O Hf O O O O O Hf Hf Hf Hf Hf Hf O O Hf O O O O Hf Hf O Hf O O Hf O Hf O O O O Hf Hf Hf O O O O O O O O O Te O Sc O O O O O Te O Te Te O Sc O Sc Sc", "tags": "1100011110000011101010000110011010101000100101000000110010011111111111001212111211112212122112111112212212221221121221222122121222221111221212111111111111111111111111", "positions_angstrom": [[5.204, 5.946, 17.687], [6.499, 2.362, 10.974], [5.775, 4.204, 5.37], [0.482, 7.724, 6.013], [7.397, 4.171, 7.38], [3.228, 4.055, 9.85], [5.232, 10.511, 10.061], [1.427, 0.456, 11.755], [5.502, 3.55, 11.446], [7.151, 4.893, 5.933], [1.87, 5.605, 8.249], [2.647, 4.184, 8.259], [4.549, 8.046, 6.271], [10.038, 4.964, 7.245], [6.809, 2.564, 9.415], [7.574, 5.223, 9.882], [6.426, 6.33, 9.583], [0.224, 9.252, 5.469], [7.387, 7.703, 9.62], [6.677, 8.81, 7.384], [5.554, 1.058, 11.239], [1.114, 0.074, 5.922], [10.056, 5.0, 5.614], [2.691, 8.866, 8.174], [0.391, 0.531, 7.29], [9.401, 5.8, 14.84], [3.089, 4.759, 13.953], [0.072, 7.45, 7.589], [1.223, 1.496, 5.14], [10.135, 6.02, 9.727], [1.124, 9.768, 12.765], [8.544, 4.627, 5.109], [3.06, 9.831, 9.432], [0.797, 4.043, 5.133], [0.118, 1.072, 15.28], [3.434, 2.932, 5.424], [6.729, 10.196, 9.548], [5.918, 7.465, 6.902], [4.088, 4.281, 7.524], [10.306, 6.548, 5.131], [6.504, 9.459, 13.444], [8.363, 1.619, 7.475], [0.286, 5.98, 8.269], [9.659, 3.648, 10.477], [2.669, 10.062, 5.975], [9.516, 1.305, 16.42], [9.507, 0.617, 8.097], [7.537, 9.067, 8.73], [5.611, 6.534, 8.194], [2.092, 7.518, 5.961], [8.942, 9.605, 8.202], [4.738, 3.371, 6.327], [7.974, 2.086, 11.631], [9.624, 1.17, 9.599], [7.131, 2.637, 7.864], [1.788, 3.089, 7.387], [8.907, 5.687, 12.089], [5.706, 2.26, 7.098], [6.842, 6.506, 5.965], [4.072, 5.535, 15.002], [4.104, 0.549, 8.973], [9.469, 2.104, 10.907], [4.307, 4.604, 11.0], [5.166, 5.941, 10.558], [3.49, 4.906, 12.37], [4.264, 9.224, 10.446], [-0.194, 5.889, 17.88], [1.764, 10.35, 10.241], [5.08, 4.211, 18.1], [9.052, 5.154, 10.594], [1.808, 2.898, 5.749], [3.081, 8.616, 6.609], [5.059, 0.391, 20.007], [1.468, 9.225, 23.638], [-0.309, 8.467, 17.724], [4.968, 9.223, 23.634], [4.823, 5.616, 20.006], [10.008, 7.226, 19.507], [5.403, 8.042, 19.595], [3.219, 2.826, 23.2], [0.129, 3.402, 18.008], [6.875, 2.26, 19.74], [8.874, 8.092, 13.279], [2.124, 9.083, 16.277], [3.221, 4.295, 21.809], [6.72, 4.294, 21.818], [0.001, 1.934, 19.504], [1.477, 6.782, 23.582], [1.329, 8.179, 19.707], [-0.282, 4.298, 21.821], [6.718, 2.821, 23.204], [8.05, 8.098, 19.346], [4.953, 2.966, 19.398], [8.468, 6.781, 23.589], [3.4, 7.206, 19.462], [9.271, 7.17, 16.408], [3.011, 0.824, 17.735], [3.028, 3.144, 14.3], [1.549, 5.694, 20.012], [1.472, 3.974, 23.63], [6.722, 1.569, 21.618], [3.366, 1.757, 19.472], [3.226, 6.823, 21.624], [-0.29, 1.572, 21.623], [1.751, 2.95, 19.759], [4.971, 5.412, 22.106], [-0.284, 9.544, 21.824], [6.721, 6.822, 21.627], [6.762, 4.236, 18.786], [3.217, 9.543, 21.817], [8.466, 3.972, 23.638], [1.388, 9.58, 18.286], [1.662, 4.634, 18.389], [3.22, 8.074, 23.21], [4.021, 9.95, 16.666], [-0.282, 8.077, 23.217], [8.468, 5.413, 22.114], [1.433, 0.394, 19.905], [4.969, 1.529, 23.57], [6.718, 8.074, 23.214], [3.217, 1.568, 21.618], [8.16, 0.37, 20.028], [6.72, 9.541, 21.819], [4.97, 6.779, 23.583], [8.812, 4.355, 18.114], [-0.283, 2.825, 23.208], [6.708, 1.213, 18.118], [4.969, 10.657, 22.101], [-0.28, 6.824, 21.632], [8.466, 9.225, 23.642], [1.467, 10.661, 22.106], [4.966, 3.971, 23.63], [6.68, 6.446, 19.336], [0.189, 1.539, 11.798], [8.222, 0.412, 15.938], [8.627, 5.639, 19.953], [1.466, 1.533, 23.574], [8.466, 10.661, 22.107], [6.614, 9.684, 19.192], [1.471, 5.414, 22.108], [3.43, 3.928, 17.912], [8.464, 1.53, 23.581], [8.76, 2.976, 19.661], [7.877, 6.055, 17.43], [0.379, 7.873, 14.984], [3.35, 8.925, 18.406], [2.972, 0.328, 14.756], [6.159, 6.647, 13.6], [8.67, 2.748, 16.619], [7.067, 7.916, 12.594], [4.55, 7.898, 15.68], [2.538, 7.035, 15.783], [5.906, 9.434, 17.322], [2.498, 6.443, 17.636], [2.766, 1.313, 12.184], [-0.253, 0.766, 17.821], [1.761, 5.582, 14.368], [5.8, 6.364, 15.683], [5.36, 0.706, 15.505], [-0.245, 6.675, 13.424], [3.921, 1.541, 13.717], [5.616, 3.586, 16.654], [6.814, 9.666, 15.45], [7.53, 7.869, 15.741], [1.035, 9.944, 14.722], [6.689, 2.025, 16.37]]}, "run_times": ["melt and quench of 2 cells with the learned potential PET-MAD, 64 runs (166 atoms): 2,055 to 4,814 s each on 4 vCPUs (AMD EPYC, Intel Xeon).", "r²SCAN relaxation, 128 runs (166 atoms): 116 to 928 s each on 16 vCPUs (AMD EPYC, Intel Xeon).", "HSE06 single point, 4 runs (166 atoms): 445 to 542 s each on 16 vCPUs (AMD EPYC)."]}